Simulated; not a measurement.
{"material": "amorphous Ti₀.₈Mg₀.₂O₁.₈ on GaN", "family": "amorphous insulators on GaN and silicon carbide", "design": {"channel": "GaN", "host": "Ti", "guest": "Mg", "share": 0.2, "nitrogen": 0}, "what": "one cell of amorphous Ti₀.₈Mg₀.₂O₁.₈", "formula": "Mg8Ti32O72", "method": "Quenched from the melt with the learned potential PET-MAD, which also gave the vibrations, and relaxed with its cell in r²SCAN (our DFT code). The gap with vibrations is from one snapshot, so its difference from the gap at rest is noisy. A gap is at Γ. It passes over one filled level for every 20 anions, and up to as many empty ones that are spread over fewer than ten atoms. The number of empty levels that are passed over is 0 in r²SCAN, 0 in HSE06, and in dielectric-dependent PBE0 0 at rest and 1 in the snapshot. So those four gaps may not all end on the same level. With no empty level passed over in each, and the same filled ones, the gaps would be 3.24, 4.45, 5.18 and 5.04 eV. Our DFT code is version 0.2.0, and VASP is version 6.6.1, in our patched build r10. PET-MAD gives forces in two ways, as the gradient of its energy and by a quicker direct prediction, which needn't agree with it. This cell was quenched with the gradient, and the glasses in the method's own check against measurements with the direct forces. The optical permittivity is from r²SCAN in VASP.", "check_against_measurements": {"summary": "Barriers for holes were compared with 18 photoemission values from three groups, mostly of simple oxides on GaN. A change of insulator within one group's values was 0.63 eV off, against 1.03 eV for predicting no change, but among the metal oxides alone it was hardly better than predicting no change. Barriers for electrons failed the same check (1.6 eV off, no better than no change), and oxynitrides, the interface's own dipole and the other properties are unchecked.", "properties": {"barrier for holes": {"bar": "missed, with an error in a change of 0.63 eV, where 0.5 was allowed and predicting no change gives 1.03", "least_change_taken_as_resolved": "0.65 eV"}}, "failed": {"barrier for electrons": "an error in a change of 1.63 eV, against a bar of 0.50 and 1.60 for predicting no change"}}, "known_limit": "Against 12 measured cases on GaN and SiC, ten of this method's conduction edges were within about 0.8 eV, as often high as low. MgO's was about 3 eV too low, and that of an oxide of Al and Ti 1.5 eV too high. So a change in the barrier for electrons between insulators was no better than predicting none.", "caveats": ["By our own rule, a cell is partly crystallised if its cations' strongest Bragg peak is over half a perfect crystal's. Glassy ones have 0.15 to 0.4 of it, and some lie between.", "The hybrid's gaps of these glasses can miss those of real films by about 2 eV either way. Silica's is 9.9 eV against a measured 8.9 (Afanas'ev and Stesmans, 2000), and MgO's barriers on GaN are 2.3 eV for holes and 0.1 for electrons, against a measured 1.2 and 2.8 (Supardan and colleagues, 2019)."], "quench_ps": 14.1, "partly_crystallised": false, "density_g_cm3": 3.162, "optical_permittivity_zz": 4.067, "gap_ev": {"r2scan": 3.242, "hse06": 4.445, "dielectric_dependent_pbe0": 5.178, "dielectric_dependent_pbe0_with_vibrations": 5.14}, "cations": {"Mg": {"anions_around": 4.5, "median_bond_angstrom": 1.994}, "Ti": {"anions_around": 5.062, "median_bond_angstrom": 1.899}}, "largest_force_left_ev_angstrom": 0.027, "structure_from_learned_potential": {"lattice_angstrom": [[11.493, 0.0, 0.0], [0.0, 11.493, 0.0], [0.0, 0.0, 11.493]], "sites_fractional": [["O", 0.9157, 0.1195, 0.3054], ["O", 0.3761, 0.8919, 0.1843], ["O", 0.6607, 0.2257, 0.0995], ["Ti", 0.3024, 0.2949, 0.6571], ["O", 0.6958, 0.2171, 0.6314], ["Ti", 0.1119, 0.0568, 0.0223], ["Ti", 0.6717, 0.6538, 0.801], ["O", 0.0795, 0.6391, 0.3678], ["Ti", 0.6048, 0.5136, 0.4201], ["O", 0.4014, 0.9364, 0.859], ["O", 0.9801, 0.7864, 0.2233], ["O", 0.4274, 0.5478, 0.1314], ["O", 0.7118, 0.6343, 0.3873], ["O", 0.0558, 0.9824, 0.3944], ["O", 0.9702, 0.2479, 0.7462], ["Ti", 0.2576, 0.8103, 0.1068], ["Ti", 0.0429, 0.3855, 0.6606], ["Ti", 0.9038, 0.8875, 0.1271], ["O", 0.6239, 0.5103, 0.7425], ["Ti", 0.3144, 0.5646, 0.0409], ["O", 0.7625, 0.8048, 0.1609], ["Mg", 0.2078, 0.5772, 0.7676], ["Ti", 0.5968, 0.2364, 0.9593], ["Ti", 0.3046, 0.2376, 0.0889], ["O", 0.0189, 0.0083, 0.1521], ["O", 0.6751, 0.4067, 0.5038], ["O", 0.42, 0.3878, 0.7154], ["O", 0.7355, 0.0669, 0.4417], ["Ti", 0.3823, 0.1667, 0.3864], ["O", 0.7743, 0.4693, 0.0992], ["O", 0.7458, 0.2335, 0.8703], ["O", 0.9363, 0.8027, 0.7516], ["Mg", 0.0487, 0.6267, 0.1928], ["O", 0.5456, 0.3834, 0.9383], ["O", 0.245, 0.1293, 0.9514], ["O", 0.2387, 0.6203, 0.5917], ["Ti", 0.053, 0.8234, 0.3716], ["O", 0.1869, 0.8408, 0.277], ["Mg", 0.6903, 0.2429, 0.4491], ["O", 0.9517, 0.3884, 0.9187], ["O", 0.5665, 0.8824, 0.0262], ["Mg", 0.3874, 0.4267, 0.2492], ["O", 0.0409, 0.5664, 0.6952], ["O", 0.9745, 0.5973, 0.0409], ["O", 0.3729, 0.2478, 0.2396], ["Ti", 0.6581, 0.914, 0.152], ["Ti", 0.9204, 0.4526, 0.0729], ["Ti", 0.9027, 0.2438, 0.9102], ["Mg", 0.7096, 0.3819, 0.668], ["O", 0.4517, 0.7707, 0.6412], ["O", 0.9278, 0.8593, 0.9733], ["O", 0.5883, 0.0009, 0.6333], ["Ti", 0.0999, 0.4085, 0.3447], ["O", 0.8221, 0.6256, 0.8382], ["Ti", 0.485, 0.8102, 0.9189], ["Ti", 0.0413, 0.1309, 0.6664], ["O", 0.4172, 0.0016, 0.4413], ["O", 0.1856, 0.4049, 0.7267], ["O", 0.2023, 0.6565, 0.1213], ["O", 0.0592, 0.4449, 0.5067], ["O", 0.0997, 0.2486, 0.3479], ["O", 0.4414, 0.1823, 0.0064], ["O", 0.5534, 0.1265, 0.8363], ["O", 0.0692, 0.9872, 0.7383], ["Ti", 0.3851, 0.0928, 0.8703], ["Mg", 0.664, 0.3817, 0.1849], ["O", 0.3307, 0.1634, 0.7372], ["O", 0.5523, 0.4371, 0.2962], ["O", 0.5399, 0.6416, 0.8934], ["O", 0.803, 0.0141, 0.7714], ["O", 0.8992, 0.2545, 0.0816], ["Ti", 0.8862, 0.5965, 0.6868], ["O", 0.8691, 0.4422, 0.6701], ["Mg", 0.9903, 0.7011, 0.9092], ["O", 0.3376, 0.5357, 0.878], ["Ti", 0.9291, 0.9391, 0.8245], ["O", 0.2525, 0.0654, 0.3265], ["O", 0.1596, 0.1678, 0.139], ["Ti", 0.5825, 0.0045, 0.4336], ["O", 0.9341, 0.0982, 0.5609], ["O", 0.2807, 0.3863, 0.0669], ["O", 0.5425, 0.1666, 0.4031], ["O", 0.3634, 0.7404, 0.0027], ["Ti", 0.3761, 0.6799, 0.5314], ["O", 0.1432, 0.7178, 0.8319], ["O", 0.7805, 0.0194, 0.1342], ["Ti", 0.0833, 0.6224, 0.521], ["O", 0.5868, 0.949, 0.288], ["Ti", 0.7739, 0.7383, 0.4801], ["O", 0.094, 0.7883, 0.5311], ["O", 0.3439, 0.2616, 0.5041], ["O", 0.6198, 0.8182, 0.8032], ["O", 0.4746, 0.5663, 0.4935], ["O", 0.2402, 0.4536, 0.3251], ["Ti", 0.8878, 0.024, 0.4311], ["Ti", 0.0954, 0.1083, 0.2833], ["Ti", 0.6748, 0.1041, 0.7301], ["Ti", 0.8105, 0.1809, 0.1882], ["O", 0.3583, 0.7743, 0.4124], ["Mg", 0.1063, 0.8191, 0.7038], ["O", 0.7159, 0.7034, 0.6401], ["O", 0.6448, 0.8456, 0.4886], ["O", 0.9081, 0.6495, 0.5346], ["O", 0.8761, 0.8564, 0.4219], ["O", 0.987, 0.0933, 0.9251], ["Ti", 0.3262, 0.9099, 0.3291], ["Ti", 0.4831, 0.4805, 0.8317], ["O", 0.1763, 0.9106, 0.0192], ["O", 0.0104, 0.454, 0.2186], ["Ti", 0.5918, 0.8401, 0.6447], ["O", 0.7558, 0.2803, 0.2926], ["O", 0.1347, 0.2405, 0.6042]]}, "structure_after_r2scan": {"lattice_angstrom": [[11.549, 0.109, -0.084], [0.109, 11.298, 0.045], [-0.084, 0.045, 11.585]], "sites_fractional": [["O", 0.9137, 0.1196, 0.3033], ["O", 0.3794, 0.8865, 0.1911], ["O", 0.6582, 0.2274, 0.0997], ["Ti", 0.2977, 0.2938, 0.6566], ["O", 0.6931, 0.2217, 0.6334], ["Ti", 0.1126, 0.0569, 0.0227], ["Ti", 0.6718, 0.653, 0.8008], ["O", 0.0799, 0.6384, 0.3695], ["Ti", 0.606, 0.5174, 0.4191], ["O", 0.3984, 0.934, 0.8579], ["O", 0.982, 0.786, 0.222], ["O", 0.4302, 0.5349, 0.1276], ["O", 0.7086, 0.64, 0.3844], ["O", 0.0549, 0.9816, 0.3934], ["O", 0.9644, 0.2517, 0.7461], ["Ti", 0.2634, 0.8065, 0.1098], ["Ti", 0.0391, 0.3891, 0.6619], ["Ti", 0.9037, 0.8871, 0.1236], ["O", 0.6217, 0.5106, 0.7385], ["Ti", 0.317, 0.56, 0.0373], ["O", 0.7653, 0.8005, 0.1522], ["Mg", 0.2094, 0.5736, 0.7689], ["Ti", 0.5946, 0.2339, 0.9587], ["Ti", 0.3028, 0.2363, 0.0871], ["O", 0.0175, 0.0097, 0.1492], ["O", 0.6855, 0.4117, 0.5003], ["O", 0.4164, 0.3868, 0.7126], ["O", 0.7363, 0.0716, 0.4418], ["Ti", 0.3791, 0.1664, 0.3864], ["O", 0.7723, 0.4755, 0.0977], ["O", 0.7427, 0.2304, 0.872], ["O", 0.9385, 0.7949, 0.7501], ["Mg", 0.0547, 0.6239, 0.193], ["O", 0.5454, 0.384, 0.9354], ["O", 0.2437, 0.1297, 0.9515], ["O", 0.2414, 0.6168, 0.5955], ["Ti", 0.0548, 0.8201, 0.3684], ["O", 0.1873, 0.839, 0.2772], ["Mg", 0.6877, 0.2469, 0.4457], ["O", 0.9464, 0.3911, 0.9209], ["O", 0.5654, 0.8862, 0.0247], ["Mg", 0.3861, 0.4266, 0.255], ["O", 0.0441, 0.5719, 0.6929], ["O", 0.9785, 0.5967, 0.043], ["O", 0.3695, 0.2476, 0.2385], ["Ti", 0.6602, 0.9131, 0.1491], ["Ti", 0.9176, 0.4533, 0.075], ["Ti", 0.8992, 0.2449, 0.9103], ["Mg", 0.7166, 0.3882, 0.6639], ["O", 0.4546, 0.7687, 0.6451], ["O", 0.9312, 0.8586, 0.9711], ["O", 0.5876, 0.0057, 0.6342], ["Ti", 0.098, 0.4094, 0.3479], ["O", 0.8208, 0.6244, 0.8399], ["Ti", 0.486, 0.8079, 0.9195], ["Ti", 0.0369, 0.131, 0.6699], ["O", 0.4215, 0.9994, 0.4374], ["O", 0.1838, 0.4018, 0.73], ["O", 0.2076, 0.6521, 0.123], ["O", 0.0594, 0.4446, 0.5088], ["O", 0.0963, 0.2476, 0.3466], ["O", 0.4401, 0.1818, 0.0065], ["O", 0.5511, 0.125, 0.8371], ["O", 0.0676, 0.9837, 0.7412], ["Ti", 0.3835, 0.0926, 0.8713], ["Mg", 0.6588, 0.3897, 0.18], ["O", 0.328, 0.1602, 0.737], ["O", 0.5516, 0.4381, 0.2989], ["O", 0.5412, 0.6414, 0.8927], ["O", 0.805, 0.0134, 0.7682], ["O", 0.8968, 0.2554, 0.0818], ["Ti", 0.8881, 0.6115, 0.6885], ["O", 0.8726, 0.4521, 0.6714], ["Mg", 0.9972, 0.6984, 0.9117], ["O", 0.3414, 0.5363, 0.8763], ["Ti", 0.93, 0.9356, 0.8226], ["O", 0.2506, 0.0638, 0.3296], ["O", 0.1614, 0.165, 0.1393], ["Ti", 0.5863, 0.0066, 0.43], ["O", 0.9339, 0.0972, 0.5609], ["O", 0.2723, 0.3862, 0.0601], ["O", 0.5394, 0.1711, 0.4041], ["O", 0.3679, 0.7389, 0.006], ["Ti", 0.3777, 0.6768, 0.5384], ["O", 0.1473, 0.7148, 0.8372], ["O", 0.7812, 0.0182, 0.1307], ["Ti", 0.0855, 0.6232, 0.5239], ["O", 0.5965, 0.9498, 0.2864], ["Ti", 0.7741, 0.74, 0.4791], ["O", 0.0938, 0.7888, 0.5327], ["O", 0.3367, 0.2599, 0.5036], ["O", 0.622, 0.8199, 0.8036], ["O", 0.4779, 0.5625, 0.4989], ["O", 0.2375, 0.4523, 0.3256], ["Ti", 0.8884, 0.025, 0.4302], ["Ti", 0.0919, 0.1063, 0.2813], ["Ti", 0.6732, 0.1072, 0.7315], ["Ti", 0.8073, 0.1837, 0.1872], ["O", 0.3553, 0.7703, 0.4188], ["Mg", 0.1098, 0.8156, 0.7065], ["O", 0.7217, 0.7042, 0.6412], ["O", 0.6447, 0.8489, 0.4918], ["O", 0.9091, 0.6521, 0.5328], ["O", 0.8743, 0.8568, 0.418], ["O", 0.9873, 0.0945, 0.9231], ["Ti", 0.3253, 0.9079, 0.3321], ["Ti", 0.4834, 0.4793, 0.825], ["O", 0.1787, 0.9085, 0.0226], ["O", 0.0071, 0.4536, 0.222], ["Ti", 0.5918, 0.8431, 0.6462], ["O", 0.7529, 0.2849, 0.2895], ["O", 0.1302, 0.2376, 0.607]]}, "run_times": ["r²SCAN and HSE06 on the channel's crystal in our DFT code (4 atoms): 11 s on 16 vCPUs (Intel Xeon).", "melt and quench of the insulator on the channel with PET-MAD, 10 runs (289 atoms): 907 to 1,509 s each on 16 vCPUs (AMD EPYC, Intel Xeon).", "r²SCAN relaxation of the stack in our DFT code, 10 runs (379 atoms): 307 to 1,224 s each on 16 vCPUs (AMD EPYC, Intel Xeon).", "melt, quench and vibrations of the glass with PET-MAD, on its energy's gradient, 6 runs (112 atoms): 3,389 to 3,676 s each on 4 vCPUs (AMD EPYC).", "r²SCAN relaxation of the glass in our DFT code, 6 runs (112 atoms): 156 to 773 s each on 16 vCPUs (AMD EPYC).", "levels of the glass in our DFT code, once with HSE06 and twice with dielectric-dependent PBE0, 6 runs (112 atoms): 313 to 593 s each on 16 vCPUs (AMD EPYC, Intel Xeon)."]}